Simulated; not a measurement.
{"formula": "PtInGa3", "space_group": "P2_1/m", "property": "plasma frequency and Fermi velocity", "method": {"name": "r²SCAN", "program": "The DFT code and BoltzTraP2 26.3.1", "known_error": "In our tests on 28 metals, its plasma frequencies missed the measured ones by 13% in the median and were mostly too high, most of all in the magnets Fe and FeSn, at 1.7 and 2.6 times the measured."}, "notes": ["BoltzTraP2 interpolated the bands from 801 irreducible k-points. The sums over the Fermi surface are at 300 K, without spin–orbit coupling. The plasma frequency is Drude's, unscreened. All electrons are taken to have one mean free path λ, which isn't calculated. Correlations that make electrons heavier are left out."], "values": {"plasma_frequency_eV": 5.64, "rms_fermi_velocity_1e5_m_per_s": 8.98, "resistivity_times_mean_free_path_1e-16_ohm_m2": 14.7, "lowest_plasma_frequency_eV": 3.95, "highest_plasma_frequency_eV": 6.74, "resistivity_times_mean_free_path_along_best_axis_1e-16_ohm_m2": 10.5, "resistivity_times_mean_free_path_along_worst_axis_1e-16_ohm_m2": 26.6}, "structure": {"cell": {"a": 6.339, "b": 3.853, "c": 7.995, "beta": 110.36}, "sites": [["Pt", "2e", 0.0044, 0.25, 0.2524], ["In", "2e", 0.3469, 0.25, 0.8448], ["Ga", "2e", 0.4253, 0.25, 0.3459], ["Ga", "2e", 0.8336, 0.25, 0.9033], ["Ga", "2e", 0.8499, 0.25, 0.5153]], "relaxed_in": "r²SCAN", "starting_structure": "a calculated one from the Alexandria database"}, "ground_state": {"method": "r²SCAN", "program": "dft", "energy_above_hull_meV_per_atom": 65, "magnetic_order": "none"}, "notes_on_the_results": {"notes": ["The plasma frequency is 6.74 eV along b, 5.86 at 7° from a and 3.95 at 7° from the normal to the ab plane, with a root mean square of 5.64. On their own k-mesh, these sums have 0.28 states per eV and atom at the Fermi level.", "The resistivity times λ is 10.5 × 10⁻¹⁶ Ω m² along b, 14.0 at 7° from a and 26.6 at 7° from the normal to the ab plane, with a harmonic mean of 14.7."]}, "run_times": {"this_property": ["r²SCAN single point with band energies, 5 runs (10 atoms, 240 k-points): from 12 s (bands at 118 k-points) to 25 s (bands at 320 k-points) on 16 vCPUs (AMD EPYC), summing to 1.7 min.", "BoltzTraP2, band interpolation and Boltzmann transport, 3 runs (10 atoms, 8 bands): from 9 s (118 irreducible k-points) to 12 s (801 irreducible k-points) on 4 vCPUs (AMD EPYC), summing to 31 s.", "Together these used 29 vCPU-minutes."]}}